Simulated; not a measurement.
{"formula": "YIr2PdB", "space_group": "P4/mmm", "property": "electric field gradients and quadrupole couplings", "method": {"name": "r²SCAN", "program": "our DFT code", "known_error": "These runs use's own PAW data, which differ from the ground state's."}, "notes": ["The gradients are for atoms at rest. Vzz is the tensor's principal value of largest size. A coupling is the size of eQVzz/h, for the isotope's tabulated quadrupole moment Q (Stone, IAEA, INDC(NDS)-0833, 2021).", "Spin–orbit coupling is left out, which can move the gradients at and beside Ir. In our tests it moved some heavy elements' by next to nothing, and Bi's in Bi₂Se₃ by over half."], "caution": "Some of these results are doubtful; see the notes after them.", "values": {"sites": {"Y": {"Vzz_1e21_V_per_m2": -4.06, "asymmetry": 0.0}, "Ir": {"Vzz_1e21_V_per_m2": 18.4, "asymmetry": 0.88, "Vzz_axis": "along c", "isotope": "191Ir", "quadrupole_coupling_size_MHz": 362, "highest_NQR_line_MHz": 203}, "Pd": {"Vzz_1e21_V_per_m2": -3.66, "asymmetry": 0.0, "isotope": "105Pd", "quadrupole_coupling_size_MHz": 58.4, "highest_NQR_line_MHz": 17.5}, "B": {"Vzz_1e21_V_per_m2": 0.85, "asymmetry": 0.0, "isotope": "11B", "quadrupole_coupling_size_MHz": 0.838, "highest_NQR_line_MHz": 0.419}}}, "structure": {"cell": {"a": 4.187, "c": 4.296}, "sites": [["Y", "1a", 0, 0, 0], ["Ir", "2e", 0, 0.5, 0.5], ["Pd", "1c", 0.5, 0.5, 0], ["B", "1d", 0.5, 0.5, 0.5]], "relaxed_in": "r²SCAN", "starting_structure": "a calculated one from the Alexandria database"}, "ground_state": {"method": "r²SCAN", "program": "our DFT code", "energy_above_hull_meV_per_atom": 53, "magnetic_order": "none"}, "notes_on_the_results": {"notes": ["By Löwdin's projections in our DFT code, Ir's d orbitals hold 8.04 electrons, and dxy + dx²−y² − (dxz + dyz)/2 − dz² is −0.30, with z along the axis of Vzz. These counts move charge from anions to cations, so they compare only between sites with like neighbours, and to about 0.03 electron. A positive imbalance makes Vzz more positive, but uneven p orbitals, which aren't counted, often outweigh it.", "The gradient at Pd is what is left of large parts that cancel. In our repeats of gradients over 0.3 × 10²¹ V/m² that passed our other checks, our DFT code's and VASP's sizes differed by over a quarter at 3 of 36 sites of Pd.", "The gradient at Ir is less sure than the known error says.", "At Y, Pd and B, a coarser mesh of k-points may change the gradient by up to a quarter, or by 0.04 × 10²¹ V/m² where it is small.", "Where the asymmetry is near 1, Vzz's sign and axis say little."]}, "run_times": {"this_property": ["Our DFT code, r²SCAN single point with electric field gradients (5 atoms, 5,096 k-points): 32 s on 4 vCPUs (Intel Xeon).", "Our DFT code, r²SCAN single point with electric field gradients on a coarser k-mesh as a check (5 atoms, 2,420 k-points): 30 s on 4 vCPUs (Intel Xeon).", "Our DFT code, r²SCAN single point (5 atoms, 1,134 k-points): 10 s on 4 vCPUs (AMD EPYC).", "Together these used 4.8 vCPU-minutes."]}}